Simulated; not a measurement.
{"formula": "Zn4P6N12S", "space_group": "I-43m", "property": "Raman spectrum", "method": {"name": "harmonic modes at Γ, from force constants, Born charges and Raman tensors by perturbation theory in r²SCAN, with Placzek's formula for a powder's areas at 532 nm and 300 K, off resonance", "program": "The DFT code, with our own scripts for the modes, their symmetries and their areas", "known_error": "In our tests on 40 insulators, half of 110 measured Raman lines were met within 1.4%, and nine in ten within 7%; the line of largest area was the one that is measured strongest in 8 of 10 crystals (whose spectra we took from memory), and no efficiency was set against a measured one."}, "notes": ["Strongest means of largest area. Widths aren't calculated, and a narrow line may stand taller.", "Only a few kinds of bond are examined in naming a mode's motion, so it may also stretch others.", "Stability away from Γ wasn't calculated.", "The remaining notes are on the crystal's structure and ground state.", "The gap in r²SCAN is typically 20 to 30% too narrow, by our tests."], "structure": {"cell": {"a": 8.176}, "sites": [["Zn", "8c", 0.1658, 0.1658, 0.1658], ["P", "12d", 0.25, 0.5, 0], ["N", "24g", 0.1401, 0.1401, 0.41], ["S", "2a", 0, 0, 0]], "relaxed_in": "r²SCAN", "starting_structure": "a calculated one from the Materials Project"}, "values": {"lines_allowed_by_symmetry": 18, "strongest_line_cm-1": 740, "strongest_line_percent_of_area": 61, "strongest_line_efficiency_1e-9_per_cm_per_sr": 84, "total_efficiency_1e-9_per_cm_per_sr": 140, "lines": [{"frequency_cm-1": 138, "symmetry": "T2", "area_percent_of_strongest": "<1", "kinetic_energy_and_motion": "Zn 84%"}, {"frequency_cm-1": 178, "symmetry": "E", "area_percent_of_strongest": 13, "kinetic_energy_and_motion": "Zn 98%"}, {"frequency_cm-1": 198, "symmetry": "A1", "area_percent_of_strongest": 11, "kinetic_energy_and_motion": "Zn 98%"}, {"frequency_cm-1": 200, "symmetry": "T2", "area_percent_of_strongest": 6, "kinetic_energy_and_motion": "Zn 49%, N 31%, P 20%"}, {"frequency_cm-1": 278, "symmetry": "T2", "area_percent_of_strongest": 1, "kinetic_energy_and_motion": "S 43%, N 41%"}, {"frequency_cm-1": 301, "symmetry": "T2", "area_percent_of_strongest": 1, "kinetic_energy_and_motion": "S 44%, N 39%"}, {"frequency_cm-1": 399, "symmetry": "E", "area_percent_of_strongest": "<1", "kinetic_energy_and_motion": "N 78%, P 21%"}, {"frequency_cm-1": 419, "symmetry": "A1", "area_percent_of_strongest": "<1", "kinetic_energy_and_motion": "N 99%"}, {"frequency_cm-1": 441, "symmetry": "T2", "area_percent_of_strongest": 13, "kinetic_energy_and_motion": "N 86%"}, {"frequency_cm-1": 564, "symmetry": "T2", "area_percent_of_strongest": 5, "kinetic_energy_and_motion": "P 52%, N 47%"}, {"frequency_cm-1": 588, "symmetry": "T2", "area_percent_of_strongest": 1, "kinetic_energy_and_motion": "P 53%, N 45%"}, {"frequency_cm-1": 663, "symmetry": "E", "area_percent_of_strongest": "<1", "kinetic_energy_and_motion": "P 51%, N 48%"}, {"frequency_cm-1": 740, "symmetry": "A1", "area_percent_of_strongest": 100, "kinetic_energy_and_motion": "N 99%"}, {"frequency_cm-1": 775, "symmetry": "E", "area_percent_of_strongest": "<1", "kinetic_energy_and_motion": "N 83%, P 16%; stretches P–N"}, {"frequency_cm-1": 860, "symmetry": "T2", "area_percent_of_strongest": 2, "kinetic_energy_and_motion": "P 55%, N 45%; stretches P–N"}, {"frequency_cm-1": 910, "symmetry": "T2", "area_percent_of_strongest": 6, "kinetic_energy_and_motion": "N 55%, P 45%; stretches P–N"}, {"frequency_cm-1": 1028, "symmetry": "T2", "area_percent_of_strongest": 1, "kinetic_energy_and_motion": "N 83%, P 17%; stretches P–N"}, {"frequency_cm-1": 1116, "symmetry": "E", "area_percent_of_strongest": "<1", "kinetic_energy_and_motion": "N 89%; stretches P–N"}], "optical_modes_by_where_symmetry_allows_them": {"Raman": "3A1 + 5E", "Raman and infrared": "10T2", "neither Raman nor infrared": "2A2 + 7T1"}, "mean_electronic_permittivity": 4.22}, "ground_state": {"method": "r²SCAN", "program": "dft", "energy_above_hull_meV_per_atom": 0, "magnetic_order": "none"}, "notes_on_the_results": {"notes": ["In the vibration at 740 cm⁻¹, with the largest move of an atom taken as 0.1 Å, the first-order changes of length include +0.05 Å for P–N (1.63 Å long) and −0.10 Å for Zn–N (2.02 Å long).", "Polar modes are given at their transverse frequencies, with only the Raman area that is scattered within about 15 cm⁻¹ of those. Their longitudinal and oblique waves scatter at other frequencies, up to 1151 cm⁻¹, and are left out of the lines, the total and the shares."]}, "run_times": {"this_property": ["r²SCAN DFPT Γ-point phonons, permittivity and Born charges with their ground state (23 atoms, 32 k-points, further k-points of its own for the field's response): 43 s on 16 vCPUs (AMD EPYC).", "r²SCAN DFPT Raman tensors and χ⁽²⁾ with their ground state (23 atoms, 3×3×3 k-mesh, further k-points of its own for the field's response): 56 s on 16 vCPUs (AMD EPYC).", "Together these used 26 vCPU-minutes."]}}